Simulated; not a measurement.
{"formula": "Ba2HfTe4", "space_group": "P2_1/m", "property": "band gap", "method": {"name": "HSE06, without phonons or spin–orbit coupling, but for the values that name the coupling", "program": "dft", "known_error": "In our tests on 150 semiconductors to which it gave 1 to 4 eV, HSE06 missed the measured gap by 0.3 eV on average, and was up to about 1 eV too narrow in ionic ones."}, "notes": ["The change that spin–orbit coupling makes to the gap is from HSE06 made self-consistent with it.", "In our tests on 16 gaps under 4 eV, HSE06 with the coupling was 0.2 eV narrower than measured on average, and it can be 1 eV narrower in an ionic crystal.", "Coordinates of k are in the reciprocal axes of the conventional cell."], "structure": {"cell": {"a": 7.8, "b": 7.725, "c": 9.701, "beta": 108.33}, "sites": [["Ba", "2e", 0.2171, 0.25, 0.0492], ["Ba", "2e", 0.2627, 0.25, 0.5691], ["Hf", "2e", 0.7748, 0.25, 0.1992], ["Te", "2e", 0.5747, 0.25, 0.3812], ["Te", "2e", 0.5956, 0.25, 0.9119], ["Te", "4f", 0.0154, 0.5125, 0.2651]], "relaxed_in": "r²SCAN+rVV10", "starting_structure": "a calculated one from the Alexandria database"}, "values": {"band_gap_eV": 2.09, "gap_type": "direct", "valence_top_at": "zone-boundary point k = (0.5, 0, 0)", "conduction_bottom_at": "zone-boundary point k = (0.5, 0, 0)", "least_direct_gap_eV": 2.09, "band_gap_with_spin_orbit_eV": 2.01, "least_direct_gap_with_spin_orbit_eV": 2.01}, "ground_state": {"method": "r²SCAN+rVV10", "program": "dft", "energy_above_hull_meV_per_atom": 81, "band_gap_eV": 1.73, "band_gap_with_spin_orbit_eV": 1.67, "magnetic_order": "none"}, "run_times": {"this_property": ["HSE06 single point with band energies (14 atoms, 3×3×3 k-mesh, bands at 7 k-points): 44 s on 32 vCPUs (Intel Xeon).", "HSE06 single point with band energies (14 atoms, 12 k-points, bands at 2 k-points): 28 s on 16 vCPUs (Intel Xeon).", "HSE06+SOC single point with band energies (14 atoms, 12 k-points, bands at 2 k-points): 3.3 min on 32 vCPUs (Intel Xeon).", "Together these used 2.3 vCPU-hours."]}}